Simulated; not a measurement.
{"formula": "MgMoO4", "space_group": "P2/c", "property": "point defect", "of": {"defect": "Co on Mg's site"}, "method": {"name": "HSE06 supercell at one k-point, with the atoms held where r²SCAN left them after a search in PBEsol, and corrected for its size", "program": "VASP 6.6.1, with our DFT code for the band gap and the permittivities, and pydefect 0.10.1 for the correction", "known_error": "Twelve levels of V to Ni in five semiconductors, none an oxide or halide, lay 0.2 eV too near the valence band on average and up to 0.75."}, "notes": ["Charges from +3 to −1 were calculated, in a supercell of 96 atoms whose images lie 11.0 Å apart. There, at one mean-value k-point, away from Γ, VASP relaxed 25 defect structures with PBEsol, and then, with r²SCAN, the best at each charge that the defect held. A relaxation stops, often at its first step in the second functional, once it is predicted to gain under 4 meV more in the first or 8 meV in the second, and that gain is counted. One that runs out of steps may have up to 50 meV left. The size correction (after Kumagai and Oba) uses a static permittivity of 11.3 to 19.8 by axis.", "VASP then ran HSE06 on five of the defect's structures and on the perfect cell, with the atoms held. Those are the states that were stable in r²SCAN or might become so, with any other spin that lay lowest in PBEsol but that neither of the two could hold, and the hybrid hasn't tested any other charge. The valence-band top is the perfect cell's highest level, moved by r²SCAN's step from its k-point to the true top, and the gap of 3.9 eV is HSE06's by our DFT code.", "The remaining notes are on the crystal's structure and ground state.", "The gap in r²SCAN is typically 20 to 30% too narrow, by our tests."], "caution": "Some of these results are doubtful; see the notes after them.", "values": {"stable_charges": null, "transition_levels": null}, "structure": {"cell": {"a": 4.691, "b": 5.701, "c": 4.884, "beta": 89.98}, "sites": [["Mg", "2e", 0, 0.177, 0.25], ["Mo", "2f", 0.5, 0.6895, 0.25], ["O", "4g", 0.2438, 0.1217, 0.5975], ["O", "4g", 0.2836, 0.3931, 0.0591]], "relaxed_in": "r²SCAN", "starting_structure": "a calculated one from the Materials Cloud three-dimensional crystals database, as copied in the data set Massive Atomic Diversity"}, "ground_state": {"method": "r²SCAN", "program": "our DFT code", "energy_above_hull_meV_per_atom": 6, "magnetic_order": "none"}, "notes_on_the_results": {"notes": ["Its levels in HSE06 aren't settled, since not every run finished soundly.", "Counting from the valence-band top, the study from r²SCAN's energies, in the same gap, has (+3/+2) at 0.67 eV; (+2/+1) at 0.98 eV; (+1/0) at 1.88 eV; (0/−1) at 3.79 eV. Not all of that study's levels are settled.", "These further numbers aren't settled. By HSE06's own states, at +3, +2, +1 and 0, (+3/+1) lies 0.32 eV above the valence-band top, and (+1/0) lies 1.42 eV above the valence-band top.", "The remaining notes are on the crystal's structure and ground state.", "The crystal lies 6 meV per atom above another structure of this formula, a measured one (COD 2300504) in space group C2/m."]}, "run_times": {"this_property": ["Our DFT code, r²SCAN single point (12 atoms, 72 k-points): 7 s on 4 vCPUs (AMD EPYC).", "Our DFT code, HSE06 single point with band energies (12 atoms, 72 k-points, bands at 5 k-points): 58 s on 16 vCPUs (AMD EPYC).", "Our DFT code, r²SCAN single point with band energies (12 atoms, 160 k-points, bands at 4 k-points): 10 s on 4 vCPUs (AMD EPYC).", "Our DFT code, r²SCAN DFPT Γ-point phonons, permittivity and Born charges with their ground state (12 atoms, 108 k-points, further k-points of its own for the field's response): 21 s on 16 vCPUs (Intel Xeon).", "pydefect, finite-size charge corrections, 33 runs: 2 to 4 s each on 4 vCPUs, summing to 84 s.", "Its runs, timed or not, include those on the perfect crystal, and the semilocal search for the defect's structures."]}}